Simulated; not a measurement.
{"formula": "NaAsS2", "space_group": "P2_1/c", "property": "electronic permittivity and Born charges", "method": {"name": "HSE06 perturbation theory, with the ions held, on the structure from r²SCAN", "program": "dft", "known_error": "In our tests of HSE06 on 19 crystals without moments, the electronic permittivity was typically 2% from the measured one, and at worst 35% too low."}, "notes": ["Those differ slightly, which adds to the error of any difference between the runs, and can by itself fail a check.", "The indices and the reflectance, at normal incidence, hold well below the gap and above the vibrations, and the polarisability is by Clausius and Mossotti's relation. A single permittivity is a mean over directions, and the single index and the reflectance follow from the mean electronic permittivity. The principal indices are listed lowest first, and the birefringence is their spread.", "Tensors have x along a and y in the plane of a and b, and a Born tensor is that of the atom at its site's listed position, with a row for each direction of the field. An element's sites are numbered in the structure's order.", "The structure's stability wasn't tested in HSE06.", "The remaining notes are on the crystal's structure and ground state.", "The gap in r²SCAN is typically 20 to 30% too narrow, by our tests."], "values": {"electronic_permittivity": 4.99, "refractive_index": 2.23, "principal_refractive_indices": [2.084, 2.143, 2.456], "birefringence": 0.372, "reflectance_below_the_gap": 0.146, "electronic_polarisability_Å3_per_formula_unit": 12.9, "electronic_permittivity_tensor": [[4.39, 0, -0.27], [0, 4.59, 0], [-0.27, 0, 5.99]], "born_charges_e": [{"site": "Na", "mean": 1.14, "tensor": [[1.19, 0.29, 0.01], [0.07, 1.13, 0.03], [-0.01, 0.02, 1.11]]}, {"site": "As", "mean": 2.04, "tensor": [[1.96, 0.35, -0.28], [1.0, 1.62, -0.1], [-0.41, 0.83, 2.55]]}, {"site": "S1", "mean": -1.43, "tensor": [[-2.26, -0.18, 0], [-0.76, -1.02, 0.02], [0.25, -0.04, -1.0]]}, {"site": "S2", "mean": -1.76, "tensor": [[-0.89, -0.34, 0.28], [-0.14, -1.73, -0.57], [0.17, -1.14, -2.66]]}]}, "structure": {"cell": {"a": 5.855, "b": 11.526, "c": 5.608, "beta": 90.65}, "sites": [["Na", "4e", -0.0013, 0.1248, 0.2631], ["As", "4e", 0.4423, 0.1444, 0.7499], ["S", "4e", 0.0725, 0.1258, 0.7644], ["S", "4e", 0.4942, 0.6606, 0.1605]], "relaxed_in": "r²SCAN", "starting_structure": "a measured one from the Crystallography Open Database"}, "ground_state": {"method": "r²SCAN", "program": "dft", "energy_above_hull_meV_per_atom": 0, "magnetic_order": "none"}, "notes_on_the_results": {"notes": ["The field's first k-mesh was too coarse, so HSE06's response is from a finer one."]}, "run_times": {"this_property": ["HSE06 single point (16 atoms, 12 k-points): 29 s on 16 vCPUs (Intel Xeon).", "HSE06 DFPT permittivity and Born charges with their ground state (16 atoms, 12 k-points): 11 min on 16 vCPUs (Intel Xeon).", "r²SCAN DFPT permittivity and Born charges with their ground state (16 atoms, 12 k-points): 72 s on 16 vCPUs (Intel Xeon).", "r²SCAN DFPT permittivity and Born charges with their ground state (16 atoms, 48 k-points, further k-points of its own for the field's response): 90 s on 16 vCPUs (Intel Xeon).", "HSE06 DFPT permittivity and Born charges with their ground state (16 atoms, 56 k-points, further k-points of its own for the field's response): 5.8 min on 32 vCPUs (Intel Xeon).", "Together these used 6.9 vCPU-hours."]}}